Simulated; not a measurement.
{"formula": "SrSn2F11", "space_group": "Cmmm", "property": "lattice thermal conductivity", "of": {"temperature_K": 300}, "method": {"name": "harmonic phonons by finite displacements in r²SCAN", "program": "Our DFT code for the forces and phonopy 4.13 for the interpolation, with our own scripts for the force constants and sums", "known_error": "In our tests of r²SCAN, 11 of 136 crystals with a measured structure had an imaginary mode, and in 7 crystals whose lowest mode was at 20i to 73i cm⁻¹, VASP's lay within 9 cm⁻¹ of it."}, "notes": ["Wavevectors q are in the reciprocal axes of the conventional cell. After ≡ comes the shortest equivalent one.", "The values leave out spin–orbit coupling.", "The remaining notes are on the crystal's structure and ground state.", "Where the moments lie on non-metals, the gap in r²SCAN can be far narrower than a hybrid functional's.", "r²SCAN can choose the wrong magnetic order, or give one to a crystal that really has none."], "caution": "Some of these results are doubtful; see the notes after them.", "values": {"conductivity_W_per_m_K": null}, "structure": {"cell": {"a": 7.819, "b": 11.157, "c": 5.564}, "sites": [["Sr", "2a", 0, 0, 0], ["Sn", "4f", 0.25, 0.25, 0.5], ["F", "2c", 0.5, 0, 0.5], ["F", "4j", 0, 0.3065, 0.5], ["F", "16r", 0.1865, 0.1342, 0.2555]], "relaxed_in": "r²SCAN", "starting_structure": "a calculated one from the Alexandria database"}, "ground_state": {"method": "r²SCAN", "program": "our DFT code", "energy_above_hull_meV_per_atom": 41, "magnetic_order": "ferromagnetic", "kind_of_order_is_decided_in_this_method": false}, "notes_on_the_results": {"notes": ["No conductivity was calculated, since the Boltzmann equation needs every phonon to be real.", "There are imaginary modes at 1 of the 6 wavevectors that were calculated. The lowest calculated mode is 39i cm⁻¹ at the zone-boundary point q = (1, 0, 0) ≡ (0, 1, 0). It has 100% of its kinetic energy on F. F moves furthest. So the crystal would distort at 0 K, unless zero-point motion prevents it. Heat can make such a structure stable, which harmonic phonons can't show.", "The remaining notes are on the crystal's structure and ground state.", "The crystal's relaxation moved far from the starting structure.", "The crystal's relaxation began in space group Ibam with 28 atoms in the primitive cell, and ended within 0.03 Å of the higher symmetry of space group Cmmm.", "The magnetic order is undecided, since the lowest states are too close to rank with confidence."]}, "run_times": {"this_property": ["Our DFT code, r²SCAN single point (14 atoms, 128 k-points, spin-polarised): 26 s on 4 vCPUs (AMD EPYC).", "Our DFT code, r²SCAN single point, 62 runs (spin-polarised): from 16 s (14 atoms, 128 k-points) to 2.6 min (28 atoms, 64 k-points) on 16 vCPUs, summing to 49 min.", "Our DFT code, PBEsol single point, 2 runs (spin-polarised): 12 s (14 atoms, 180 k-points) and 15 s (28 atoms, 3×3×3 k-mesh) on 4 vCPUs.", "Our DFT code, PBEsol relaxation, 2 runs (28 atoms, spin-polarised): 17 s (3×3×3 k-mesh, 7 steps) and 19 s (96 k-points, 2 steps) on 16 vCPUs.", "Our DFT code, PBEsol single point with band energies, 2 runs (14 atoms, 180 k-points, spin-polarised): 10 s (bands at 60 k-points) and 12 s (bands at 26 k-points) on 16 vCPUs (AMD EPYC).", "Our DFT code, PBEsol DFPT permittivity and Born charges with their ground state (14 atoms, 90 k-points, further k-points of its own for the field's response, spin-polarised): 40 s on 16 vCPUs (AMD EPYC).", "phonopy, phonon spectrum and thermal properties from given force constants (14 atoms): 6 s on 4 vCPUs (Intel Xeon).", "phonopy, phonon density of states from given force constants (14 atoms): 3 s on 4 vCPUs (Intel Xeon).", "Together these used 14 vCPU-hours."]}}